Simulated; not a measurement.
{"material": "Re(0001) on MoO₂(−101) (tugarinovite structure)", "family": "metal films on metallic oxides", "design": {"metal": "Re(0001)", "substrate": "MoO2(-101)"}, "interface": "Re(0001) on MoO₂(−101) (tugarinovite structure)", "metal_structure": "hcp", "model": "A clean film on a clean face, at 0 K. It is strained to a common cell with at least six of its atoms to a layer, and never to a smaller one or a multiple of that, even where the two lattices match, so it usually meets the face at many different sites. The work of adhesion is the work to part them, or twice the metal's surface energy if that is less. The contact angle follows from it by the Young–Dupré equation.", "method": "r²SCAN+rVV10 with PAW at 450 eV, in the DFT code. The learned potential PET-MAD searched for the face's reconstruction and the film's placing, and DFT relaxed the lowest that it found, with the ceramic's lower half held and the film's outer layers rigid. There is no dipole correction. Each material's crystal and surface energy, and an insulator's band edges, were calculated once beforehand, and aren't among this design's timed runs.", "check_against_measurements": {"summary": "No measurement of wetting was found for these crystals, so the values are unchecked. On insulating oxides and halides, the same method's changes were 0.73 J/m² off, against 0.84 for predicting none.", "properties": {}}, "known_limit": "There is no Hubbard U, and no spin unless the metal is a magnet, so the oxide's metal ions at the cut face may be poorly described.", "work_of_adhesion_J_per_m2": 2.31, "work_to_part_J_per_m2": 2.31, "work_to_part_before_sides_relax_J_per_m2": 4.85, "work_to_part_by_PET_MAD_J_per_m2": 1.49, "contact_angle_degrees": 106, "metal_surface_energy_J_per_m2": 3.21, "ceramic_surface_energy_mean_of_both_faces_J_per_m2": 2.04, "first_layer_above_highest_ceramic_atom_angstrom": 1.1, "first_layer_to_nearest_ceramic_atom": {"Re–O": {"least_angstrom": 1.98, "mean_angstrom": 2.24}, "Re–Mo": {"least_angstrom": 2.61, "mean_angstrom": 3.03}}, "in_the_top_angstrom_of_a_cell_of_the_bare_face": "2 O", "area_angstrom2": 81.1, "film_principal_strains": [0.0186, -0.0661], "angle_as_laid_between_film_shortest_in_plane_bond_and_face_shortest_repeat_degrees": 9.3, "k_mesh": [4, 3, 1], "crystals": ["MoO₂ is indexed in P21/c, with a = 5.522 Å, b = 4.864 Å, c = 5.625 Å, β = 120.2°, as DFT relaxed it. It started from the Materials Project's entry mp-559140, which PET-MAD relaxed first."], "structure_relaxed_by_PET_MAD": {"cell_angstrom": [[-5.561, 4.864, 0.0], [-5.561, -9.727, 0.0], [0.0, 0.0, 28.917]], "elements": ["O", "O", "O", "O", "O", "O", "Mo", "Mo", "Mo", "Mo", "Mo", "Mo", "O", "O", "O", "O", "O", "O", "O", "O", "O", "O", "O", "O", "Mo", "Mo", "Mo", "Mo", "Mo", "Mo", "O", "O", "O", "O", "O", "O", "O", "O", "O", "O", "O", "O", "Mo", "Mo", "Mo", "Mo", "Mo", "Mo", "O", "O", "O", "O", "O", "O", "O", "O", "O", "O", "O", "O", "Mo", "Mo", "Mo", "Mo", "Mo", "Mo", "O", "O", "O", "O", "O", "O", "Re", "Re", "Re", "Re", "Re", "Re", "Re", "Re", "Re", "Re", "Re", "Re", "Re", "Re", "Re", "Re", "Re", "Re", "Re", "Re", "Re", "Re", "Re", "Re", "Re", "Re", "Re", "Re", "Re", "Re", "Re", "Re", "Re", "Re", "Re", "Re", "Re", "Re", "Re", "Re", "Re", "Re", "Re", "Re", "Re", "Re", "Re", "Re", "Re", "Re", "Re", "Re"], "positions_angstrom": [[-7.016, 0.187, 5.5], [-7.016, -4.677, 5.5], [-1.455, 0.187, 5.5], [-4.354, -5.668, 5.898], [-9.915, -5.668, 5.898], [-4.354, -0.804, 5.898], [-8.405, -4.885, 6.731], [-2.845, -0.021, 6.731], [-2.845, -4.885, 6.731], [-5.792, -0.09, 6.943], [-5.792, -4.954, 6.943], [-0.232, -0.09, 6.943], [-9.891, -3.832, 7.688], [-4.331, 1.032, 7.688], [-4.331, -3.832, 7.688], [-7.152, -3.801, 7.896], [-1.591, 1.063, 7.896], [-7.152, 1.063, 7.896], [-8.482, -1.346, 8.111], [-8.482, -6.21, 8.111], [-2.921, -1.346, 8.111], [-5.812, -1.479, 8.22], [-5.812, -6.343, 8.22], [-5.812, 3.385, 8.22], [-4.225, -7.294, 9.199], [-4.225, 2.433, 9.199], [-4.225, -2.431, 9.199], [-7.316, -2.411, 9.308], [-7.316, -7.274, 9.308], [-1.755, -2.411, 9.308], [-5.739, -3.384, 10.226], [-5.739, -8.248, 10.226], [-5.739, 1.479, 10.226], [-8.6, -3.485, 10.389], [-3.039, 1.378, 10.389], [-3.039, -3.485, 10.389], [-4.377, -5.917, 10.517], [-4.377, 3.81, 10.517], [-4.377, -1.054, 10.517], [-7.208, -0.948, 10.667], [-7.224, -5.852, 10.724], [-1.65, -0.967, 10.701], [-5.663, -4.811, 11.623], [-0.078, 0.033, 11.607], [-5.665, 0.066, 11.599], [-3.19, -4.882, 11.736], [-8.73, -4.924, 11.783], [-3.188, -0.026, 11.733], [-7.204, -3.869, 12.594], [-1.584, 0.956, 12.682], [-7.189, 1.048, 12.571], [-10.016, -3.791, 12.802], [-4.424, 1.092, 12.795], [-4.436, -3.684, 12.668], [-5.845, -1.296, 12.986], [-5.764, -6.229, 13.057], [-5.83, 3.542, 13.074], [-8.579, -1.372, 13.148], [-8.663, -6.297, 13.278], [-3.089, -1.384, 13.177], [-7.096, -2.436, 14.078], [-7.022, -7.446, 14.034], [-1.6, -2.498, 14.043], [-4.509, -7.285, 14.204], [-4.69, 2.432, 14.218], [-4.65, -2.341, 14.184], [-8.559, -3.69, 15.068], [-3.049, 1.466, 15.13], [-3.139, -3.517, 14.955], [-5.805, -3.83, 14.746], [-6.917, -6.001, 15.519], [-5.962, 0.858, 14.857], [-8.192, -2.177, 16.475], [-5.635, -3.364, 16.71], [-8.65, 0.333, 16.768], [-10.391, -3.806, 16.444], [-7.886, -4.787, 16.781], [-10.755, -1.122, 16.69], [-9.871, -6.425, 16.882], [-7.36, -7.561, 16.746], [-11.876, -7.865, 16.526], [-9.363, -9.213, 16.875], [-12.375, -5.316, 16.817], [-11.622, -10.497, 16.306], [-8.872, -11.699, 16.397], [-9.711, -2.321, 18.824], [-7.119, -3.415, 18.887], [-10.158, 0.326, 18.908], [-11.812, -3.801, 18.908], [-9.281, -4.93, 18.986], [-6.726, -6.059, 18.932], [-11.417, -6.46, 18.976], [-8.838, -7.597, 18.983], [-13.546, -7.948, 18.851], [-11.038, -9.055, 18.925], [-8.36, -10.22, 18.987], [-7.538, -0.851, 18.883], [-10.516, -11.603, 18.71], [-8.138, -2.237, 21.192], [-5.572, -3.359, 21.192], [-8.566, 0.382, 21.192], [-10.277, -3.733, 21.192], [-7.71, -4.856, 21.192], [-10.705, -1.114, 21.192], [-9.849, -6.352, 21.192], [-7.283, -7.474, 21.192], [-11.988, -7.849, 21.192], [-9.421, -8.971, 21.192], [-12.416, -5.23, 21.192], [-11.56, -10.468, 21.192], [-8.994, -11.59, 21.192], [-9.706, -2.362, 23.417], [-7.14, -3.484, 23.417], [-10.134, 0.257, 23.417], [-11.845, -3.858, 23.417], [-9.279, -4.98, 23.417], [-6.712, -6.103, 23.417], [-11.418, -6.477, 23.417], [-8.851, -7.599, 23.417], [-13.556, -7.973, 23.417], [-10.99, -9.096, 23.417], [-8.423, -10.218, 23.417], [-7.568, -0.865, 23.417], [-10.562, -11.715, 23.417]]}, "structure_relaxed_by_DFT": {"cell_angstrom": [[-5.561, 4.864, 0.0], [-5.561, -9.727, 0.0], [0.0, 0.0, 28.917]], "elements": ["O", "O", "O", "O", "O", "O", "Mo", "Mo", "Mo", "Mo", "Mo", "Mo", "O", "O", "O", "O", "O", "O", "O", "O", "O", "O", "O", "O", "Mo", "Mo", "Mo", "Mo", "Mo", "Mo", "O", "O", "O", "O", "O", "O", "O", "O", "O", "O", "O", "O", "Mo", "Mo", "Mo", "Mo", "Mo", "Mo", "O", "O", "O", "O", "O", "O", "O", "O", "O", "O", "O", "O", "Mo", "Mo", "Mo", "Mo", "Mo", "Mo", "O", "O", "O", "O", "O", "O", "Re", "Re", "Re", "Re", "Re", "Re", "Re", "Re", "Re", "Re", "Re", "Re", "Re", "Re", "Re", "Re", "Re", "Re", "Re", "Re", "Re", "Re", "Re", "Re", "Re", "Re", "Re", "Re", "Re", "Re", "Re", "Re", "Re", "Re", "Re", "Re", "Re", "Re", "Re", "Re", "Re", "Re", "Re", "Re", "Re", "Re", "Re", "Re", "Re", "Re", "Re", "Re"], "positions_angstrom": [[-7.016, 0.187, 5.5], [-7.016, -4.677, 5.5], [-1.455, 0.187, 5.5], [-4.354, -5.668, 5.898], [-9.915, -5.668, 5.898], [-4.354, -0.804, 5.898], [-8.405, -4.885, 6.731], [-2.845, -0.021, 6.731], [-2.845, -4.885, 6.731], [-5.792, -0.09, 6.943], [-5.792, -4.954, 6.943], [-0.232, -0.09, 6.943], [-9.891, -3.832, 7.688], [-4.331, 1.032, 7.688], [-4.331, -3.832, 7.688], [-7.152, -3.801, 7.896], [-1.591, 1.063, 7.896], [-7.152, 1.063, 7.896], [-8.482, -1.346, 8.111], [-8.482, -6.21, 8.111], [-2.921, -1.346, 8.111], [-5.812, -1.479, 8.22], [-5.812, -6.343, 8.22], [-5.812, 3.385, 8.22], [-4.225, -7.294, 9.199], [-4.225, 2.433, 9.199], [-4.225, -2.431, 9.199], [-7.316, -2.411, 9.308], [-7.316, -7.274, 9.308], [-1.755, -2.411, 9.308], [-5.739, -3.384, 10.226], [-5.739, -8.248, 10.226], [-5.739, 1.479, 10.226], [-8.6, -3.485, 10.389], [-3.039, 1.378, 10.389], [-3.039, -3.485, 10.389], [-4.377, -5.917, 10.517], [-4.377, 3.81, 10.517], [-4.377, -1.054, 10.517], [-7.213, -0.954, 10.675], [-7.229, -5.85, 10.713], [-1.655, -0.972, 10.691], [-5.676, -4.824, 11.61], [-0.095, 0.029, 11.602], [-5.669, 0.055, 11.605], [-3.188, -4.879, 11.723], [-8.733, -4.923, 11.776], [-3.184, -0.034, 11.736], [-7.205, -3.867, 12.583], [-1.59, 0.948, 12.662], [-7.219, 1.021, 12.559], [-10.015, -3.799, 12.795], [-4.414, 1.111, 12.769], [-4.445, -3.696, 12.658], [-5.849, -1.275, 13.007], [-5.783, -6.242, 13.046], [-5.851, 3.549, 13.066], [-8.607, -1.398, 13.101], [-8.678, -6.277, 13.234], [-3.116, -1.408, 13.103], [-7.112, -2.429, 14.049], [-7.037, -7.445, 14.049], [-1.606, -2.495, 14.032], [-4.54, -7.291, 14.155], [-4.703, 2.449, 14.197], [-4.662, -2.374, 14.143], [-8.618, -3.67, 15.05], [-3.047, 1.484, 15.086], [-3.143, -3.542, 14.901], [-5.843, -3.819, 14.761], [-6.904, -6.003, 15.554], [-5.973, 0.868, 14.835], [-8.211, -2.176, 16.436], [-5.591, -3.337, 16.712], [-8.637, 0.377, 16.798], [-10.336, -3.82, 16.418], [-7.85, -4.771, 16.828], [-10.75, -1.089, 16.741], [-9.867, -6.453, 16.871], [-7.362, -7.567, 16.769], [-11.871, -7.866, 16.515], [-9.371, -9.214, 16.877], [-12.326, -5.304, 16.85], [-11.656, -10.48, 16.353], [-8.834, -11.686, 16.311], [-9.706, -2.284, 18.797], [-7.097, -3.362, 18.847], [-10.146, 0.384, 18.912], [-11.785, -3.774, 18.893], [-9.262, -4.904, 18.949], [-6.724, -6.017, 18.905], [-11.384, -6.436, 18.953], [-8.814, -7.554, 18.973], [-13.546, -7.892, 18.827], [-11.018, -9.028, 18.889], [-8.354, -10.199, 18.961], [-7.545, -0.805, 18.863], [-10.504, -11.553, 18.705], [-8.127, -2.217, 21.196], [-5.56, -3.339, 21.196], [-8.555, 0.402, 21.196], [-10.266, -3.713, 21.196], [-7.699, -4.836, 21.196], [-10.693, -1.094, 21.196], [-9.838, -6.332, 21.196], [-7.272, -7.455, 21.196], [-11.977, -7.829, 21.196], [-9.41, -8.951, 21.196], [-12.404, -5.21, 21.196], [-11.549, -10.448, 21.196], [-8.982, -11.57, 21.196], [-9.695, -2.342, 23.42], [-7.129, -3.464, 23.42], [-10.123, 0.277, 23.42], [-11.834, -3.838, 23.42], [-9.268, -4.96, 23.42], [-6.701, -6.083, 23.42], [-11.406, -6.457, 23.42], [-8.84, -7.579, 23.42], [-13.545, -7.954, 23.42], [-10.978, -9.076, 23.42], [-8.412, -10.198, 23.42], [-7.557, -0.845, 23.42], [-10.551, -11.695, 23.42]]}, "run_times": ["search of a film's placings with PET-MAD (124 atoms): 157 s on 16 vCPUs (AMD EPYC).", "r²SCAN+rVV10 relaxation of a slab, 6 runs (52 to 124 atoms): 55 to 805 s each on 16 vCPUs (AMD EPYC, Intel Xeon)."]}